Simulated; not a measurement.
{"formula": "C14H10O2N4", "space_group": "P-1", "property": "relaxed structure and formation energy", "method": {"name": "r²SCAN+rVV10", "program": "dft", "known_error": "On molecular and organic crystals with hydrogen in our tests, none with a Hubbard U, it put 14 formation energies 0.1 eV per atom below their measured enthalpies, and made volumes 5% too small, on average. Its competing phases and elements may have used any of our builds. Put on one zero, their energies agreed within 0.13 meV per atom in nine of ten, but about one magnetic run in fifty ended in another state."}, "notes": ["The hull is built from a list of measured and predicted phases of these elements, in the same method. Most of those were relaxed by a learned potential and then loosely by DFT, which in a few left the potential's cell as it was.", "The formation energy leaves out zero-point energy, which matters with so much hydrogen.", "The cohesive energy is relative to free atoms, and not to free molecules.", "An organic compound can lie far above the hull and still keep, since its bonds change only over high barriers.", "A label such as C1 counts that element's sites, in the structure's order.", "The formation energy is relative to graphite, H₂ molecules, O₂ molecules and N₂ molecules.", "Our list of phases has no other structure of this formula, so none was compared.", "In a crystal of molecules, the gap in r²SCAN+rVV10 was typically 35 to 45% narrower than by G₀W₀ in our tests."], "structure": {"cell": {"a": 5.83, "b": 6.36, "c": 8.048, "alpha": 72.55, "beta": 88.55, "gamma": 81.89}, "sites": [["C", "2i", 0.0614, 0.2765, 0.0959], ["C", "2i", 0.136, 0.6593, 0.0102], ["C", "2i", 0.1946, 0.4373, 0.1044], ["C", "2i", 0.1916, 0.2416, 0.6277], ["C", "2i", 0.3897, 0.309, 0.377], ["C", "2i", 0.398, 0.1864, 0.7218], ["C", "2i", 0.3987, 0.7484, 0.5298], ["H", "2i", 0.0249, 0.2395, 0.6907], ["H", "2i", 0.1127, 0.1048, 0.1729], ["H", "2i", 0.2455, 0.7792, 0.02], ["H", "2i", 0.2342, 0.7406, 0.5964], ["H", "2i", 0.3994, 0.1408, 0.863], ["O", "2i", 0.401, 0.3768, 0.2012], ["N", "2i", 0.1874, 0.3031, 0.4534], ["N", "2i", 0.3968, 0.809, 0.3574]], "relaxed_in": "r²SCAN+rVV10", "before_relaxation": {"source": "a measured one from the Crystallography Open Database", "space_group": "P-1", "cell": {"a": 5.893, "b": 6.72, "c": 8.212, "alpha": 70.14, "beta": 89.3, "gamma": 82.67}, "sites": [["C", "2i", 0.0627, 0.2858, 0.0914], ["C", "2i", 0.1319, 0.6486, 0.0154], ["C", "2i", 0.1908, 0.4357, 0.1051], ["C", "2i", 0.1948, 0.2404, 0.6252], ["C", "2i", 0.3853, 0.308, 0.3791], ["C", "2i", 0.3973, 0.186, 0.7182], ["C", "2i", 0.4062, 0.7474, 0.5278], ["H", "2i", 0.0584, 0.2342, 0.6839], ["H", "2i", 0.1059, 0.1418, 0.153], ["H", "2i", 0.2216, 0.748, 0.0262], ["H", "2i", 0.27, 0.741, 0.5866], ["H", "2i", 0.3943, 0.1439, 0.8384], ["O", "2i", 0.3973, 0.3729, 0.2039], ["N", "2i", 0.1867, 0.3025, 0.452], ["N", "2i", 0.4002, 0.8088, 0.3572]]}}, "values": {"formation_energy_eV_per_atom": -0.039, "energy_above_hull_meV_per_atom": 297, "cohesive_energy_eV_per_atom": 5.24, "band_gap_eV": 3.05, "gap_is_direct": false, "least_direct_gap_eV": 3.22, "density_g_per_cm3": 1.57, "volume_Å3_per_atom": 9.39, "magnetic_order": "none", "dimensions_of_bonding": 0, "is_polar": false, "nearest_neighbours_Å": {"C–H": 1.08, "C–N": 1.32, "C–O": 1.35, "C–C": 1.38}, "neighbours": {"C1 and C2": "1 H at 1.08 to 1.09 Å and 2 C at 1.39 Å (C–C–C 119°)", "C3": "2 C at 1.39 Å and 1 O at 1.39 Å", "C4, C6 and C7": "1 H at 1.08 to 1.09 Å, 1 N at 1.32 to 1.34 Å and 1 C at 1.38 to 1.40 Å (N–C–C 120 to 122°)", "C5": "1 N at 1.32 Å, 1 O at 1.35 Å and 1 C at 1.40 Å", "H1, H2, H3, H4 and H5": "1 C at 1.08 to 1.09 Å", "O": "2 C at 1.35 and 1.39 Å (118° apart)", "N1 and N2": "2 C at 1.32 to 1.34 Å (116 to 117° apart)"}, "lowest_mixture_of_other_formulas": [{"formula": "C", "share_of_atoms": 0.417}, {"formula": "NH4CH2O2N", "space_group": "Ibam", "share_of_atoms": 0.367, "formation_energy_eV_per_atom": -0.731, "structure_is_from": "the Materials Project"}, {"formula": "NH3", "space_group": "P2_13", "share_of_atoms": 0.133, "formation_energy_eV_per_atom": -0.365, "structure_is_from": "the Materials Project"}, {"formula": "C3H6N6", "space_group": "P2_1/c", "share_of_atoms": 0.083, "formation_energy_eV_per_atom": -0.23}], "energy_above_that_mixture_meV_per_atom": 297}, "measured": ["Measured at 294 K: a = 5.893 Å, b = 6.720 Å, c = 8.212 Å, α = 70.14°, β = 89.30° and γ = 82.67° (Acta Crystallographica E, 2007; COD 2216310). The relaxed volume is 7.1% smaller. In the measured cell, the relaxed fractional coordinates put every atom but H within 0.08 Å of its measured place, and every H within 0.26 Å. A measured place of H is often rough, above all where it was found with X-rays, which hardly see H and put it too near the atom that it is bonded to.", "Measured: volume 10.11 Å³/atom (294 K, diffraction)."], "notes_on_the_results": {"notes": ["DFT reaches this structure both by itself and after a learned potential has taken the relaxation's first steps. No distortion of lower symmetry was looked for, except any that an order of spins or orbitals brings, so the crystal may be unstable against one.", "Its volume ends 7% smaller than in the measured structure from which it began. The calculation leaves out thermal and zero-point expansion.", "The strongest bonds, judged by their lengths, form separate C₁₄H₁₀O₂N₄ groups, and the shortest contact between those is H–H at 2.38 Å. Between atoms other than H it is C–N at 3.14 Å.", "No moments survive from a start with parallel spins.", "The band gap is indirect, from the zone-boundary point k = (0, 0, 0.5) to the zone-boundary point k = (0.5, 0, 0). The least direct gap lies at the zone-boundary point k = (0.5, 0, 0). Here k is in the reciprocal axes of the conventional cell."]}, "run_times": {"relaxation_and_ground_state": ["The learned potential PET-MAD, first guess at the structure, which DFT may not use (30 atoms): 24 s on 4 vCPUs (AMD EPYC).", "r²SCAN+rVV10 single point, 2 runs (30 atoms, 36 k-points, spin-polarised): 6 to 8 s each on 16 vCPUs (AMD EPYC).", "r²SCAN+rVV10 relaxation, 5 runs (30 atoms): from 9 s (45 k-points, 2 steps) to 21 s (36 k-points, 14 steps) on 16 vCPUs (AMD EPYC), summing to 66 s.", "r²SCAN+rVV10 single point with band energies, 2 runs (30 atoms, 45 k-points): 6 s (bands at 22 k-points) and 10 s (bands at 144 k-points) on 16 vCPUs (AMD EPYC).", "Together these used 27 vCPU-minutes."]}}